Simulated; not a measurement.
{"defect": "interstitial O", "place": "0.8 Å into the In₀.₅Ga₀.₅As from interface 2, the lower cation-terminated (001) face of In₀.₅Ga₀.₅As under Al₂O₃", "stack": "Al₂O₃ on cation-terminated In₀.₅Ga₀.₅As(001)", "series": ["interstitial O in a stack of Al₂O₃ on cation-terminated In₀.₅Ga₀.₅As(001), by its depth at interface 2, the lower cation-terminated (001) face of In₀.₅Ga₀.₅As under Al₂O₃"], "model": "The clean cell has 262 atoms and is 11.8 × 11.7 Å in the plane. It repeats 19 Å of In₀.₅Ga₀.₅As and 13 Å of amorphous Al₂O₃, with no vacuum. The cell is a periodic stack of 19 Å of In₀.₅Ga₀.₅As(001), at its own r²SCAN lattice in the plane, and 13 Å of amorphous Al₂O₃, of about 3.2 g/cm³. The alloy is ordered, with In and Ga in alternate planes that are normal to the interface. The channel's two faces have 19 In–O, 14 Ga–O and 2 Ga–H bonds. The film has just enough oxygen to close every shell. The learned potentials NEP89 and PET-MAD melted the film and cooled it over about 140 ps, with restraints that kept the faces' chosen bonds, the layers and a small dipole, and kept it from crystallising. It was chosen from several such quenches for a clean gap and a weak field in the channel, in r²SCAN. r²SCAN made and undid 12 defects in it, to let it settle, and relaxed its atoms and its period. A real interface has many local structures, and this is only one model. The disorder of so small a cell leaves a built-in field of about 0.5 V/nm in the film, in HSE06, which shifts its levels with depth.", "method": "Plane-wave PAW DFT in our DFT code, with waves that fade out about a cutoff of 510 eV and end at 561, the one k-point (¼, ¼, ¼) and 0.01 eV of Gaussian smearing. The meta-GGA r²SCAN and the screened hybrid HSE06 each relaxed all the atoms, at a fixed lattice. The learned potential PET-MAD, which knows no charge, relaxed 78 starts near this site and proposed 27 forms. Rough neutral single points, and then the relaxed states' orbitals, suggested which charges could be stable with the Fermi level between about -1.6 and 2.5 eV on HSE06's scale below. No charge past ±4 was tried, nor past ±2 in a cell that differs from the clean one only by an O atom or an added H. r²SCAN relaxed the likeliest forms, and some that were built by rule, with the charge +2, +1, 0, −1 or −2. In each charge that it held, it also relaxed any new form among the lowest two that another learned potential found from those forms and 32 or more distortions. That search had two rounds, whose starts and forms are counted together, repeats included. The second had more and other distortions, and handed up to twice as many forms to r²SCAN. HSE06 relaxed the lowest of them and further starts, with the charge +1, 0, −1 or −2. Each charge's lowest state was then solved again, in every functional, with a free spin and a search for lower electronic states. A charge counts only if it stays at the defect. Its periodic images are removed by this study's own solution of Komsa and Pasquarello's model, with a Gaussian charge and a fitted dipole between layers of calculated permittivity, lined up at the far atoms. As a check, HSE06 relaxed each state again in a cell of twice the area, without that search. A layer's band edges are calculated apart, in the same functional on a k-mesh, and lined up by the potential at its inner atoms. They are the bulk material's, and lack a thin layer's confinement, though a monolayer's are those of the lone sheet. A crystal's have r²SCAN's shift from spin–orbit coupling, which nothing else has, and a glass's lie in the tails of its bands. No energy has vibrations or temperature.", "known_errors": "Against 10 measured levels of dangling bonds at Si and SiC under SiO₂, HSE06 was 0.58 eV off on average (28% of the gap). That failed our check, as it did no better between like cases than predicting no change. On Si its +1/0 levels were on average 0.31 eV too low (28%), and its 0/−1 levels 0.13 eV too high (12%). On SiC those of a C adatom over a second-layer C, which may not be the measured centre, were 2.01 eV too high (62%). Against 46 measured levels of main-group defects in bulk crystals, placed in the middle of such stacks' channels, HSE06 gave a value for 43, and was 0.13 eV off on average (7% of the gap). That missed our marks, but beat predicting no change between like cases. Against 24 measured levels of transition metals placed likewise, HSE06 was 0.18 eV off on average (13% of the gap). That passed our check. Against 9 measured levels in insulators, which are less surely assigned, HSE06 gave a value for 7, and was 0.54 eV off on average (8% of the insulator's calculated gap), mostly too low. That missed our marks, but beat predicting no change between like cases. Against 36 measured valence offsets at insulators, HSE06 was 0.73 eV off on average (36% of their size), mostly too low. That missed our marks, but beat predicting no change between like cases. HSE06's isotropic hyperfine couplings were a median of 22% from 9 measured ones. That missed our marks, but beat predicting no change between like cases. This stack's HSE06 barrier for holes from In₀.₅Ga₀.₅As into amorphous Al₂O₃, as a mean over its interfaces, is 0.50 eV (19%) under one laboratory's measurement. This stack's HSE06 barrier for electrons from the valence edge of In₀.₅Ga₀.₅As into amorphous Al₂O₃, as a mean over its interfaces, is 0.08 eV (2%) under the median of 2 laboratories' measurements. A 4×4 k-mesh moved r²SCAN's formation energies of seven defects by up to 0.03 eV (about 1%) in a stack on Si that is 12 Å wide, and a Si vacancy's by 0.18 eV (about 5%) in one of 11 Å. The search for forms had one round unless the method says two, and it can miss a lower one, above all in a glass. After one round, a harder search put some charge over 0.1 eV lower in r²SCAN in 18 of 70 random defects, by 0.55 eV on average (19% of those formation energies) and up to 1.3. After two, a third round did so in 8 of 50 others, by 0.47 eV on average (23% of those formation energies) and up to 1.0. A state with fewer than two unpaired electrons had our DFT code's light search for lower electronic states, and its standard one lowered none of 180 such states. In 139 defects, VASP's r²SCAN levels on the same structures differed by 0.02 eV on average (0.8% of the first layer's HSE06 gap).", "notes": ["At a level outside the gap of In₀.₅Ga₀.₅As, one of the two charges would in time give its carrier to those bands. It stays at the defect here, since this thin cell's gap is wider or its own atoms hold it."], "conventions": "Edges, levels and orbitals count from each functional's own valence edge of In₀.₅Ga₀.₅As, where that layer comes nearest to the defect. A formation energy has the Fermi level there, and exchanges atoms with O₂ molecules. Atoms keep their numbers in the clean stack. The near atoms' places count from the defect's centre, with z across the layers. Each is at its periodic image nearest that, so a bond may cross the cell's edge. An IAO charge is an atom's charge in our DFT code's intrinsic atomic orbitals. A distortion includes any shift of whole layers against each other, which so small a cell can exaggerate.", "band_edges_eV": {"HSE06": {"In₀.₅Ga₀.₅As": {"valence": 0.0, "conduction": 0.52}, "amorphous Al₂O₃": {"valence": -1.93, "conduction": 3.51}}, "HISS": {"In₀.₅Ga₀.₅As": {"valence": 0.0, "conduction": 0.84}, "amorphous Al₂O₃": {"valence": -2.41, "conduction": 4.1}}, "TASK": {"In₀.₅Ga₀.₅As": {"valence": 0.0, "conduction": 0.83}, "amorphous Al₂O₃": {"valence": -1.45, "conduction": 4.67}}, "r²SCAN": {"In₀.₅Ga₀.₅As": {"valence": 0.0, "conduction": 0.19}, "amorphous Al₂O₃": {"valence": -1.32, "conduction": 3.05}}, "G₀W₀ from HSE06, in the bulk crystal, on HSE06's scale, with no like correction to the defect's levels": {"known_error": "G₀W₀'s edges aren't shown to be better than the hybrids'. It has no vertex terms or vibrations, its gap of Si is 1.41 eV, or 26% over the 1.12 measured at room temperature, and a start from r²SCAN made seven crystals' gaps 6 to 15% narrower.", "In₀.₅Ga₀.₅As": {"valence": -0.53}}}, "lowest held charges as the Fermi level rises through the gap of In₀.₅Ga₀.₅As": {"HSE06": ["0"], "HISS": ["0"], "TASK": ["0", "−2"], "r²SCAN": ["0"]}, "charge_transition_levels": [{"charges": "0/−1", "eV": {"HSE06": 1.78, "HISS": 2.14, "TASK": 1.6}, "against In₀.₅Ga₀.₅As": {"over the conduction edge": ["HSE06", "HISS", "TASK"]}, "in_HSE06": {"both_charges_can_be_the_lowest": false, "mass_weighted_distortion_angstrom_root_u": 21.7, "note": "The two charges differ in their bonds, so the distortion and any relaxation energy include that rebonding, which may have a barrier.", "from the edges of In₀.₅Ga₀.₅As, eV": {"over_valence": 1.78, "under_conduction": -1.26}, "from the edges of amorphous Al₂O₃, eV": {"over_valence": 3.7, "under_conduction": 1.73}, "eV in a cell of twice the area": 1.87}}, {"charges": "0/−2", "eV": {"HSE06": 0.82, "r²SCAN": 0.56}, "against In₀.₅Ga₀.₅As": {"over the conduction edge": ["HSE06", "HISS", "r²SCAN"], "in the gap": ["TASK"]}, "in_HSE06": {"both_charges_can_be_the_lowest": true, "mass_weighted_distortion_angstrom_root_u": 21.2, "note": "The two charges differ in their bonds, so the distortion and any relaxation energy include that rebonding, which may have a barrier.", "from the edges of In₀.₅Ga₀.₅As, eV": {"over_valence": 0.82, "under_conduction": -0.3}, "from the edges of amorphous Al₂O₃, eV": {"over_valence": 2.75, "under_conduction": 2.69}, "eV in a cell of twice the area": 0.89}}, {"charges": "−1/−2", "against In₀.₅Ga₀.₅As": {"under the valence edge": ["HSE06", "HISS", "TASK"]}, "in_HSE06": {"both_charges_can_be_the_lowest": false, "mass_weighted_distortion_angstrom_root_u": 3.2, "from the edges of In₀.₅Ga₀.₅As, eV": {"under_conduction": 0.66}, "from the edges of amorphous Al₂O₃, eV": {"over_valence": 1.79, "under_conduction": 3.65}, "at the fixed atoms of charge −1": {"vertical_level_eV": 0.21, "relaxation_energy_eV": 0.35}, "eV in a cell of twice the area": -0.09}}], "charge_states": [{"charge": "0", "formation_energy_eV": {"HSE06": -1.15, "HISS": -1.37, "r²SCAN": -1.33}, "in_HSE06": {"net_spin_moment_mu_B": 0, "atoms": [{"atom": "O263", "bonds_angstrom": {"As15": 1.746, "In7": 2.012}, "bond_angles_degrees": [138.0], "iao_charge": -0.82}, {"atom": "In7", "bonds_angstrom": {"O263": 2.012, "O127": 2.045, "O117": 2.189, "As10": 2.67}, "bond_angles_degrees": [95.1, 97.6, 103.5, 112.6, 114.0, 128.3], "iao_charge": 1.05, "iao_charge_in_the_clean_stack": 0.82}, {"atom": "As15", "bonds_angstrom": {"O263": 1.746, "Ga24": 2.435, "Ga8": 2.459, "In23": 2.632}, "bond_angles_degrees": [94.2, 101.0, 103.8, 112.9, 118.4, 126.3], "iao_charge": 0.42, "iao_charge_in_the_clean_stack": -0.21}], "new_bonds_angstrom": {"In7–O263": 2.01, "As15–O263": 1.75}, "broken_bonds_angstrom": {"In7–As15": 3.51}, "largest_move_of_a_host_atom_angstrom": {"within 5 Å": 0.45, "beyond": 0.2}, "included_correction_for_periodic_images_eV": 0.0, "near_atoms_angstrom": {"O263": [0.0, 0.0, 0.0], "As15": [0.24, 0.93, 1.46], "In7": [-1.26, -1.42, -0.68], "O127": [-1.93, -0.33, -2.27], "O128": [2.49, 1.57, -0.8], "Ga8": [1.55, 2.69, 0.33], "O117": [0.25, -2.74, -1.56], "Ga24": [1.42, -0.68, 2.85], "O175": [0.4, 2.16, -2.46], "Al140": [1.93, 1.13, -2.48], "As14": [2.66, -2.03, 1.13], "O169": [0.83, 0.12, -3.5], "In3": [3.77, -0.09, -0.24], "In23": [-1.61, 2.27, 2.77], "O120": [0.36, 3.89, -0.44], "As10": [-3.21, -2.05], "Ga6": [1.5, -3.63, -0.44]}}, "change of HSE06's formation energy in a cell of twice the area, eV": -0.09, "higher_forms_without_the_electronic_search": {"r²SCAN": [{"eV_higher": 1.05, "net_spin_moment_mu_B": 0, "new_bonds_angstrom": {"Ga8–O175": 2.2, "As15–O263": 1.77, "Al187–O263": 1.88, "Al220–O228": 1.98}, "broken_bonds_angstrom": {"As15–Ga24": 3.6}}]}}, {"charge": "−1", "formation_energy_eV": {"HSE06": 0.63, "HISS": 0.77}, "in_HSE06": {"net_spin_moment_mu_B": 1, "atoms": [{"atom": "O263", "bonds_angstrom": {"Ga4": 1.898, "In7": 2.12, "In23": 2.18}, "bond_angles_degrees": [110.4, 117.7, 131.8], "iao_charge": -0.83}, {"atom": "As12", "bonds_angstrom": {"Ga18": 2.435, "Ga4": 2.476, "In5": 2.602, "In23": 2.815}, "bond_angles_degrees": [82.4, 94.5, 110.0, 114.7, 119.5, 124.5], "iao_charge": -0.12, "iao_charge_in_the_clean_stack": -0.21}, {"atom": "In7", "bonds_angstrom": {"O127": 2.104, "O263": 2.12, "As10": 2.622, "As15": 2.627}, "bond_angles_degrees": [79.6, 93.7, 106.7, 115.9, 117.0, 126.1], "iao_charge": 0.81, "iao_charge_in_the_clean_stack": 0.82}, {"atom": "O117", "bonds_angstrom": {"Al135": 1.722, "Ga6": 1.78}, "bond_angles_degrees": [127.7], "iao_charge": -0.87, "iao_charge_in_the_clean_stack": -0.81}, {"atom": "O132", "bonds_angstrom": {"Al154": 1.738, "Al218": 1.815, "Al244": 2.095}, "bond_angles_degrees": [86.0, 124.4, 128.1], "iao_charge": -0.9, "iao_charge_in_the_clean_stack": -0.89}, {"atom": "Al152", "bonds_angstrom": {"O189": 1.734, "O160": 1.748, "O229": 1.792, "O131": 1.816}, "bond_angles_degrees": [86.0, 101.1, 101.6, 112.2, 113.0, 137.1], "iao_charge": 1.34, "iao_charge_in_the_clean_stack": 1.33}], "new_bonds_angstrom": {"Ga4–O263": 1.9, "In7–O263": 2.12, "In23–O263": 2.18, "O165–Al213": 2.07, "Al218–O254": 2.08}, "broken_bonds_angstrom": {"In7–O117": 3.75, "O132–Al152": 2.63}, "largest_move_of_a_host_atom_angstrom": {"within 5 Å": 1.15, "beyond": 0.38}, "hirshfeld_spins": {"As12": 0.34, "As9": 0.12, "As31": 0.06}, "hyperfine_couplings_MHz": [{"atom": "As12", "isotope": "As-75", "isotropic": 1.2, "principal_values": [-131.1, -128.9, 263.5]}, {"atom": "In23", "isotope": "In-115", "isotropic": -202.8, "principal_values": [-225.2, -224.4, -158.9]}, {"atom": "As9", "isotope": "As-75", "isotropic": 56.0, "principal_values": [9.5, 16.3, 142.3]}, {"atom": "As31", "isotope": "As-75", "isotropic": 30.4, "principal_values": [5.3, 7.7, 78.3]}], "localised_orbitals": [{"eV": 0.13, "spin": "down", "filling": 0.0, "share_on_the_near_atoms": 0.52, "largest_shares": {"As12": 0.29, "As9": 0.1, "O263": 0.07, "In23": 0.06}}], "included_correction_for_periodic_images_eV": 0.05, "near_atoms_angstrom": {"As15": [0.71, 1.34], "In7": [-1.81, -0.35, -0.07], "Ga8": [1.44, 2.54, 0.31], "O127": [-2.02, -0.25, -2.16], "O128": [2.48, 1.49, -0.78], "O263": [-2.8, 1.35, 0.73], "Ga24": [1.42, -0.75, 2.77], "O117": [0.62, -2.73, -1.65], "O175": [0.45, 2.11, -2.44], "Al140": [2.03, 1.1, -2.49], "O169": [0.94, 0.09, -3.49], "As14": [2.75, -2.08, 1.14], "In23": [-1.75, 2.08, 2.49], "O120": [0.28, 3.8, -0.42], "In3": [3.84, -0.13, -0.23], "Ga6": [1.61, -3.63, -0.47], "As10": [-3.37, -2.06, 1.17], "Al135": [0.18, -3.21, -3.25], "Ga4": [-4.4, 0.23], "In5": [-1.4, 5.08, -0.09], "As12": [-3.32, 4.13, 1.38], "Al218": [-2.71, 0.82, -5.76], "O160": [-1.14, -2.54, -6.73], "O132": [-2.82, -0.5, -7.0], "Ga18": [-4.59, 5.43, 3.0], "Al244": [-2.92, -2.57, -6.67], "Al152": [-0.57, -1.44, -7.96], "O131": [1.04, -2.26, -7.77], "O189": [-0.41, 0.28, -8.16], "Al154": [-4.17, -0.73, -8.07], "O229": [-1.02, -1.95, -9.62]}}, "change of HSE06's formation energy in a cell of twice the area, eV": 0.0}, {"charge": "−2", "in_HSE06": {"net_spin_moment_mu_B": 0, "atoms": [{"atom": "O263", "bonds_angstrom": {"Ga4": 1.878, "In7": 2.079, "In23": 2.225}, "bond_angles_degrees": [109.8, 112.0, 137.5], "iao_charge": -0.87}, {"atom": "In7", "bonds_angstrom": {"O263": 2.079, "O127": 2.119, "As10": 2.619, "As15": 2.639}, "bond_angles_degrees": [80.3, 90.7, 105.3, 117.2, 117.4, 125.0], "iao_charge": 0.79, "iao_charge_in_the_clean_stack": 0.82}, {"atom": "O117", "bonds_angstrom": {"Al135": 1.718, "Ga6": 1.784}, "bond_angles_degrees": [128.3], "iao_charge": -0.87, "iao_charge_in_the_clean_stack": -0.81}, {"atom": "O132", "bonds_angstrom": {"Al154": 1.736, "Al218": 1.821, "Al244": 2.103}, "bond_angles_degrees": [85.8, 124.4, 127.9], "iao_charge": -0.9, "iao_charge_in_the_clean_stack": -0.89}, {"atom": "Al152", "bonds_angstrom": {"O189": 1.734, "O160": 1.746, "O229": 1.794, "O131": 1.817}, "bond_angles_degrees": [86.0, 100.8, 101.4, 112.1, 112.8, 137.5], "iao_charge": 1.34, "iao_charge_in_the_clean_stack": 1.33}], "new_bonds_angstrom": {"Ga4–O263": 1.88, "In7–O263": 2.08, "O165–Al213": 2.08, "Al218–O254": 2.08}, "broken_bonds_angstrom": {"In7–O117": 3.7, "O132–Al152": 2.62}, "largest_move_of_a_host_atom_angstrom": {"within 5 Å": 1.1, "beyond": 0.37}, "included_correction_for_periodic_images_eV": 0.2, "near_atoms_angstrom": {"As15": [0.09, 0.74, 1.35], "In7": [-1.81, -0.42, -0.07], "Ga8": [1.42, 2.54, 0.34], "O127": [-2.02, -0.26, -2.18], "O128": [2.47, 1.5, -0.78], "Ga24": [1.38, -0.71, 2.77], "O263": [-2.88, 1.18, 0.71], "O117": [0.61, -2.73, -1.65], "O175": [0.44, 2.12, -2.45], "Al140": [2.02, 1.11, -2.48], "As14": [2.7, -2.05, 1.15], "O169": [0.93, 0.1, -3.49], "In23": [-1.83, 2.12, 2.44], "In3": [3.83, -0.12], "O120": [0.29, 3.82, -0.42], "Ga6": [1.58, -3.63, -0.45], "As10": [-3.36, -2.12, 1.17], "Al135": [0.18, -3.21, -3.24], "Ga4": [-4.37, 2.21, 0.23], "Al218": [-2.71, 0.83, -5.75], "O160": [-1.14, -2.53, -6.73], "O132": [-2.82, -7.0], "Al244": [-2.92, -2.57, -6.67], "Al152": [-0.57, -1.43, -7.96], "O131": [1.04, -2.26, -7.77], "O189": [-0.4, 0.28, -8.16], "Al154": [-4.17, -0.73, -8.06], "O229": [-1.02, -1.94, -9.62]}}, "change of HSE06's formation energy in a cell of twice the area, eV": 0.05, "higher_forms_without_the_electronic_search": {"r²SCAN": [{"eV_higher": 0.3, "net_spin_moment_mu_B": 0, "new_bonds_angstrom": {"In7–O263": 2.09, "Al218–O254": 1.96, "Al220–O228": 2.03}, "broken_bonds_angstrom": {"In7–O117": 3.36, "O132–Al152": 2.59}}, {"net_spin_moment_mu_B": 0, "new_bonds_angstrom": {"In3–O263": 2.19, "In7–O263": 2.02, "Al140–O263": 1.85}, "broken_bonds_angstrom": {"In7–As10": 3.36}}]}}], "to_add_to_HSE06's_formation_energies_eV": {"with O from amorphous Al₂O₃ that is in equilibrium with the element Al": 5.0}, "charges_tried_and_not_held": {"HSE06": {"+1": "a hole lay in the stack's own filled states, wholly or in part"}, "r²SCAN": {"+2": "a hole lay in the stack's own filled states, wholly or in part", "+1": "a hole lay in the stack's own filled states, wholly or in part", "−1": "an electron lay in the stack's own empty states, wholly or in part"}}, "agreement_of_the_functionals": {"formation_energies_of_one_sign": "2 of 3"}, "levels_in_a_second_code_eV": {"about": "Single points in VASP 6.6.1, at 600 eV in r²SCAN and 450 eV in HSE06, on the same structures, in the lowest of the spins tried and with no test of where the charge lies, with the same correction, and lined up with our DFT code's band edges by the middle of the clean cell's gap.", "r²SCAN": {"0/−2": 0.55}}, "run_times": ["r²SCAN relaxation in our DFT code, 22 runs (262 to 263 atoms): 162 to 1,740 s each on 16 vCPUs (AMD EPYC, AMD EPYC 9755, Intel Xeon).", "search of the defect's forms with the learned potential PET-MAD, 2 runs (263 atoms): 364 to 698 s each on 16 vCPUs (AMD EPYC, Intel Xeon).", "r²SCAN single point with a search for lower states in our DFT code, 3 runs (262 to 263 atoms): 114 to 241 s each on 32 vCPUs (AMD EPYC, Intel Xeon).", "r²SCAN rough single points on the proposed forms in our DFT code, 8 runs (263 atoms): 40 to 416 s each on 16 vCPUs (AMD EPYC, Intel Xeon).", "relaxations with a learned potential, and not DFT, 4 runs (263 atoms): 8 to 15 s each on one shared H100.", "HSE06 relaxation in our DFT code, 3 runs (262 to 263 atoms): 302 to 1,666 s each on 32 vCPUs (AMD EPYC, Intel Xeon).", "HSE06 single point with a search for lower states in our DFT code (262 atoms): 55 s on one H200.", "HSE06 relaxation in our DFT code, 6 runs (263 to 525 atoms): 46 to 221 s each on one H100.", "HSE06 single point with a search for lower states in our DFT code, 4 runs (263 atoms): 55 to 67 s each on one H100.", "HISS single point with a search for lower states in our DFT code, 4 runs (262 to 263 atoms): 72 to 81 s each on one H100.", "TASK single point with a search for lower states in our DFT code, 3 runs (263 atoms): 16 to 19 s each on one H100.", "TASK single point with a search for lower states in our DFT code (262 atoms): 143 s on 32 vCPUs (AMD EPYC).", "r²SCAN relaxation in our DFT code (262 atoms): 16 s on one H100.", "HSE06 relaxation in our DFT code (524 atoms): 81 s on one H200."]}